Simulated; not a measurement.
{"formula": "C14H4Cl2N2O6", "space_group": "P2_1/c", "property": "relaxed structure and formation energy", "method": {"name": "r²SCAN+rVV10", "program": "dft", "known_error": "On molecular and organic crystals with hydrogen in our tests, none with a Hubbard U, it put 14 formation energies 0.1 eV per atom below their measured enthalpies, and made volumes 5% too small, on average. Its competing phases and elements may have used any of our builds. Put on one zero, their energies agreed within 0.13 meV per atom in nine of ten, but about one magnetic run in fifty ended in another state."}, "notes": ["The hull is built from a list of measured and predicted phases of these elements, in the same method. Most of those were relaxed by a learned potential and then loosely by DFT, which in a few left the potential's cell as it was.", "The cohesive energy is relative to free atoms, and not to free molecules.", "An organic compound can lie far above the hull and still keep, since its bonds change only over high barriers.", "The groups are judged by their atoms' distances, and leave out bonds to metals.", "A label such as C1 counts that element's sites, in the structure's order.", "The formation energy is relative to graphite, H₂ molecules, O₂ molecules, N₂ molecules and Cl₂ molecules.", "Our list of phases has no other structure of this formula, so none was compared.", "In a crystal of molecules, the gap in r²SCAN+rVV10 was typically 35 to 45% narrower than by G₀W₀ in our tests."], "values": {"formation_energy_eV_per_atom": -0.115, "energy_above_hull_meV_per_atom": 497, "cohesive_energy_eV_per_atom": 5.35, "band_gap_eV": 2.25, "gap_is_direct": false, "least_direct_gap_eV": 2.31, "density_g_per_cm3": 1.9, "volume_Å3_per_atom": 11.49, "magnetic_order": "none", "covalent_groups_of_non_metals_per_formula_unit": {"C14H4Cl2N2O6": 1}, "dimensions_of_bonding": 0, "is_polar": false, "nearest_neighbours_Å": {"C–H": 1.08, "O–N": 1.21, "C–O": 1.22, "C–C": 1.38, "C–Cl": 1.72}, "neighbours": {"C1 and C4": "3 C at 1.39 to 1.49 Å", "C2": "2 C at 1.39 and 1.41 Å (121° apart) and 1 Cl at 1.72 Å", "C3": "1 O at 1.22 Å and 2 C at 1.48 and 1.49 Å", "C5 and C7": "1 H at 1.08 to 1.09 Å and 2 C at 1.38 to 1.39 Å (C–C–C 118 to 120°)", "C6": "2 C at 1.38 and 1.39 Å and 1 N at 1.47 Å", "H1 and H2": "1 C at 1.08 to 1.09 Å", "O1": "1 C at 1.22 Å", "O2 and O3": "1 N at 1.21 to 1.23 Å", "N": "2 O at 1.21 and 1.23 Å (125° apart) and 1 C at 1.47 Å", "Cl": "1 C at 1.72 Å"}, "lowest_mixture_of_other_formulas": [{"formula": "C", "share_of_atoms": 0.381}, {"formula": "CO2", "space_group": "Pa-3", "share_of_atoms": 0.321, "formation_energy_eV_per_atom": -1.384, "structure_is_from": "the Materials Project"}, {"formula": "NH4Cl", "space_group": "P-43m", "share_of_atoms": 0.214, "formation_energy_eV_per_atom": -0.706, "structure_is_from": "the Materials Project"}, {"formula": "C2Cl6", "space_group": "Pnma", "share_of_atoms": 0.048, "formation_energy_eV_per_atom": -0.301, "structure_is_from": "the Materials Project"}, {"formula": "N2", "space_group": "P4_2/mnm", "share_of_atoms": 0.036, "formation_energy_eV_per_atom": -0.047, "structure_is_from": "the Materials Project"}], "energy_above_that_mixture_meV_per_atom": 497}, "structure": {"cell": {"a": 5.858, "b": 11.328, "c": 9.735, "beta": 95.28}, "sites": [["C", "4e", 0.0118, 0.1303, 0.4933], ["C", "4e", 0.0237, 0.2464, 0.9804], ["C", "4e", 0.1357, 0.5709, 0.9126], ["C", "4e", 0.1511, 0.0601, 0.4156], ["C", "4e", 0.1764, 0.1939, 0.8973], ["C", "4e", 0.3019, 0.1158, 0.3347], ["C", "4e", 0.3189, 0.2373, 0.3249], ["H", "4e", 0.1829, 0.0988, 0.8902], ["H", "4e", 0.4407, 0.2225, 0.7615], ["O", "4e", 0.2376, 0.6249, 0.8286], ["O", "4e", 0.3636, 0.5123, 0.184], ["O", "4e", 0.4114, 0.043, 0.1302], ["N", "4e", 0.4585, 0.0487, 0.2542], ["Cl", "4e", 0.1523, 0.6515, 0.4413]], "relaxed_in": "r²SCAN+rVV10", "before_relaxation": {"source": "a measured one from the Crystallography Open Database", "space_group": "P2_1", "cell": {"a": 5.96, "b": 11.39, "c": 9.867, "beta": 93.52}, "sites": [["C", "2a", 0.0087, 0, 0.2375], ["C", "2a", 0.0285, 0.7588, 0.7507], ["C", "2a", 0.0362, 0.8815, 0.7339], ["C", "2a", 0.0387, 0.8776, 0.2365], ["C", "2a", 0.1199, 0.2002, 0.1532], ["C", "2a", 0.1447, 0.0713, 0.1591], ["C", "2a", 0.1668, 0.5575, 0.6839], ["C", "2a", 0.1693, 0.6898, 0.6766], ["C", "2a", 0.186, 0.9333, 0.6494], ["C", "2a", 0.2043, 0.827, 0.1625], ["C", "2a", 0.3047, 0.0164, 0.0852], ["C", "2a", 0.3195, 0.7444, 0.593], ["C", "2a", 0.3297, 0.865, 0.5795], ["C", "2a", 0.3384, 0.8964, 0.0851], ["H", "2a", 0.189, 0.0163, 0.6399], ["H", "2a", 0.2258, 0.7444, 0.165], ["H", "2a", 0.4342, 0.9001, 0.5229], ["H", "2a", 0.4506, 0.8622, 0.0332], ["O", "2a", 0.208, 0.2549, 0.0654], ["O", "2a", 0.3065, 0.5022, 0.6277], ["O", "2a", 0.3372, 0.1582, 0.4333], ["O", "2a", 0.3742, 0.624, 0.944], ["O", "2a", 0.4067, 0.0895, 0.8789], ["O", "2a", 0.4158, 0.65, 0.3998], ["N", "2a", 0.4553, 0.0845, 0.0003], ["N", "2a", 0.4756, 0.6765, 0.5136], ["Cl", "2a", 0.1214, 0.2824, 0.6754], ["Cl", "2a", 0.1393, 0.4765, 0.186]]}}, "measured": ["The calculation began from the structure of COD 2226982 (Armaghan et al., Acta Crystallographica E, 2010, doi:10.1107/S1600536810029156)."], "notes_on_the_results": {"notes": ["DFT reaches this structure both by itself and after a learned potential has taken the relaxation's first steps. No distortion of lower symmetry was looked for, except any that an order of spins or orbitals brings, so the crystal may be unstable against one.", "The crystal's relaxation began in space group P2_1 with 56 atoms in the primitive cell, and ended within 0.03 Å of the higher symmetry of space group P2_1/c.", "The strongest bonds, judged by their lengths, form separate C₁₄H₄O₆N₂Cl₂ groups, and the shortest contact between those is H–O at 2.42 Å. Between atoms other than H it is C–O at 2.91 Å.", "No moments survive from a start with parallel spins.", "The band gap is indirect, from a point near k = (0.5, 0.37, −0.05) to Γ. The least direct gap lies at a point near k = (0, 0.33, 0). Here k is in the reciprocal axes of the conventional cell."]}, "run_times": {"relaxation_and_ground_state": ["The learned potential PET-MAD, first guess at the structure, which DFT may not use (56 atoms): 35 s on 4 vCPUs (Intel Xeon).", "r²SCAN+rVV10 single point, 2 runs (56 atoms, spin-polarised): 30 s (12 k-points) and 32 s (16 k-points) on 16 vCPUs (Intel Xeon).", "r²SCAN+rVV10 relaxation, 4 runs (56 atoms): from 29 s (20 k-points, 5 steps) to 79 s (12 k-points, 15 steps) on 16 vCPUs (Intel Xeon), summing to 3.6 min.", "r²SCAN+rVV10 single point with band energies, 3 runs (56 atoms, 20 k-points): from 33 s (bands at 17 k-points) to 80 s (bands at 55 k-points) on 16 vCPUs (Intel Xeon), summing to 2.7 min.", "Together these used 2.0 vCPU-hours."]}}